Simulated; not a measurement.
{"formula": "NiInTaSe3", "space_group": "P2_1/m", "property": "optical response and colour of a metal", "method": {"name": "r²SCAN", "program": "dft", "known_error": "In our tests on 21 metals, its reflectance near 633 nm missed the measured one by 4 percentage points in the median, but by 19 to 28 in copper, TiN and AuAl₂, and in an earlier test by 38 in VN."}, "notes": ["The spectrum is that of independent particles, without local fields or spin–orbit coupling. The free electrons' damping isn't calculated, but taken as 0.1 eV. The transitions between bands are smeared by 0.1 eV, and their lifetimes, which would smooth peaks and dips, are left out.", "A reflectance is a flat surface's at normal incidence, and the colour is that of its mirror reflection in daylight. They and ε are means over polarisations. The film is free-standing and has that mean ε, and the sunlight is AM1.5G. The sphere is far smaller than the wavelength, and a value for a range is a mean over photon energy."], "caution": "The crystal's structure or ground state is in some doubt; see the notes after the results.", "structure": {"cell": {"a": 8.233, "b": 3.597, "c": 9.888, "beta": 111.49}, "sites": [["Ni", "2e", 0.0248, 0.25, 0.1117], ["In", "2e", 0.4654, 0.25, 0.7939], ["Ta", "2e", 0.9649, 0.25, 0.6844], ["Se", "2e", 0.1765, 0.25, 0.942], ["Se", "2e", 0.2649, 0.25, 0.3334], ["Se", "2e", 0.8344, 0.25, 0.3858]], "relaxed_in": "r²SCAN", "starting_structure": "a calculated one from the Alexandria database"}, "values": {"unscreened_plasma_energy_of_free_electrons_eV": null, "polarisation_of_plasmon_and_onset": "none, as they are those of the mean ε", "lowest_plasmon_eV": null, "interband_onset_eV": null, "reflectance_percent": {"450 nm": 42, "550 nm": 42, "633 nm": 38, "650 nm": 38}, "permittivity_at_633_nm": {"ε1": 13, "ε2": 9.1}, "interband_ε2": {"0.5 eV": 15, "0.75 eV": 6.4, "1 eV": 5.7, "1.25 eV": 7.0, "1.5 eV": 7.3, "2 eV": 9.2, "3 eV": 12, "5 eV": 8.9}, "colour_CIELAB": {"L*": 70, "a*": -3, "b*": -1, "C*": 3}, "sunlight_absorbed_by_an_opaque_piece_percent": 62, "daylight_through_a_10_nm_film_percent": 32, "width_of_hyperbolic_range_eV": 0.0, "absorption_of_a_small_sphere_in_water_um2_per_um3": {"400 to 700 nm": 9.6, "700 to 1350 nm": 3.2}, "mean_interband_ε2_from_800_to_2500_nm": 7.4}, "ground_state": {"method": "r²SCAN", "program": "dft", "energy_above_hull_meV_per_atom": 87, "magnetic_order": "none"}, "notes_on_the_results": {"notes": ["In this method it is a semimetal, whose few free carriers depend on how the Fermi level is smeared. Their plasma energy comes out about 0.6 eV (1.0 along b, 0.4 along c and 0.3 perpendicular to the bc plane), which is too rough to count as a value, and the plasmon gets none either.", "Up to 8 eV, the mean ε₂ of the transitions between bands has a local peak of 13 at 2.4 eV. It is already over 1 at 0.3 eV, the lowest energy that is looked at, so no onset is given.", "At 633 nm, depending on the polarisation, the reflectance runs from 35 to 42%, a contrast of 7 points.", "The absorption of a small sphere of it in water has no strong, clear peak between 0.5 and 5 eV, but rises to 51 μm² per μm³ by 5 eV. The sphere's plasmon needs ε₁ near −3.5 and a small ε₂.", "From 4.20 eV to 5.28 eV, ε₁ is negative for one polarisation and positive for another, and that is the widest of several such stretches. But to count as hyperbolic it has to be larger in size than ε₂ in both, and no such range is 0.05 eV wide. Within that stretch it comes nearest at 4.88 eV, where ε is −1.3 + 7.6i along b and 3.3 + 13i at 35° from a.", "The remaining notes are on the crystal's structure and ground state.", "The ground state's bands, in r²SCAN, touch or overlap only slightly, and that functional can close a real gap."]}, "run_times": {"this_property": ["r²SCAN single point with independent-particle optics (12 atoms, 240 k-points, 120-point k-mesh for the optics, 189 bands, k·p interpolation between the k-points): 33 s on 16 vCPUs (AMD EPYC)."]}}